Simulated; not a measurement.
{"material": "amorphous Si₃₀Ge₁₇Se₅₃", "family": "selector and phase-change alloys", "design": {"base": "Se", "second": "Si", "second_percent": 30, "third": "Ge", "third_percent": 17, "fourth": null, "fourth_percent": 0}, "nominal_atomic_percent": {"Ge": 17.0, "Se": 53.0, "Si": 30.0}, "method": "One cell of this glass, which learned potentials quenched from the melt and DFT then relaxed. One cell's values scatter about the glass's. The melts were cooled under a load, which was chosen to bring six trial glasses near their measured densities. So fast a quench leaves more disorder than a real glass has, and the composition may really crystallise or unmix. VASP then calculated the cells in r²SCAN+rVV10 at one k-point, without spin. A cell counts as relaxed if no force is over 0.15 eV/Å. A learned potential proposes how the ions follow a strain or a field, and directions in which it slides are pinned. That can leave one cell's modulus a fifth too high. The moduli are Voigt's averages, an upper bound. Neighbours are counted within 0.4 Å of the sum of their covalent radii but not across four-membered rings, and their means are over the atoms. The mean bond length averages each kind of bond's median. The formation energy is from the elements' crystals and molecules, whose runs had their own cutoff and k-meshes, with no correction. The electrons' responses are plain r²SCAN's. The spectrum is of independent electrons on a finer mesh, with the empty bands raised by HSE06's shift. Tauc's line is fitted where α is 100,000 to 400,000 per cm. The index is at 1550 nm, from that spectrum alone. The index leaves out the defects' absorption, below the Tauc gap or under 0.25 eV in r²SCAN. A nearly gapless cell's index can be a fifth from the others'.", "check_against_measurements": {"summary": "Against measurements on chalcogenide films and glasses, this method's mean error, and its root-mean-square error in a change, were: density 3% low and 4% (32 cases, and 1 with no value); Young's modulus 14% low and 20% (32 cases); index 7% high and 11% (18 cases); dielectric constant κ 4% high and 24% (8 cases, and 2 with no value); Tauc gap 22% low and 29% (27 cases). Over amorphous materials of all sorts, they were 1% high and 2% for 50 bond lengths, and 1% high and 13% for 53 coordination numbers. Between like materials the Tauc gap did no better than predicting no change. There were too few cases to judge dielectric constant κ. No formation energy or thermal conductivity was compared.", "properties": {"density": {"bar": "met", "least_change_taken_as_resolved": "10%"}, "Young's modulus": {"bar": "missed, with an error in a change of 20%, against a bar of 13% and 44% for predicting no change", "least_change_taken_as_resolved": "22%"}, "refractive index": {"bar": "missed, with an error in a change of 11%, against a bar of 3.5% and 22% for predicting no change", "least_change_taken_as_resolved": "13%"}, "mean bond length": {"bar": "missed, with an error in a change of 2.7% among films, against a bar of 2% and 22% for predicting no change", "least_change_taken_as_resolved": "4%"}, "mean coordination number": {"bar": "missed, with an error in a change of 13% (15% among films), against a bar of 10% and 69% for predicting no change", "least_change_taken_as_resolved": "17%"}}, "failed": {"Tauc gap, between like materials": "an error in a change of 29%, against a bar of 9% and 24% for predicting no change"}}, "atoms_in_the_cell": {"Ge": 17, "Se": 53, "Si": 30}, "density_g_per_cm3": 3.781, "youngs_modulus_gpa": 24.293, "mean_coordination": 2.94, "mean_bond_length_angstrom": 2.371, "formation_energy_ev_per_atom": -0.244, "refractive_index": 2.655, "tauc_gap_ev": 1.574, "bulk_modulus_gpa": 15.838, "shear_modulus_gpa": 9.761, "hse06_gap_between_levels_at_gamma_ev": 0.913, "failures": ["It gave no response to a field. Its ε∞ was very uneven or far too large, as a level in the gap can make it, and is left out."], "structure_from_the_learned_potential": {"cubic_cell_side_angstrom": 14.046, "positions_angstrom": {"Ge": [[12.062, 0.462, 7.092], [9.602, 0.358, 8.223], [13.539, 6.749, 1.67], [2.95, 12.716, 2.604], [5.358, 13.052, 5.917], [7.022, 13.802, 7.73], [3.408, 12.672, 7.401], [8.578, 11.83, 10.916], [1.624, 11.385, 4.285], [13.343, 12.115, 3.916], [4.915, 12.574, 11.217], [0.464, 12.655, 10.548], [4.398, 0.287, 3.949], [8.249, 10.511, 2.402], [2.047, 9.156, 5.368], [1.009, 3.975, 3.471], [2.902, 13.009, 9.728]], "Se": [[13.083, 11.299, 9.044], [7.31, 5.911, 4.792], [9.281, 8.333, 2.996], [9.612, 2.733, 8.639], [1.542, 0.337, 13.054], [1.786, 6.344, 2.896], [4.763, 8.145, 2.979], [1.021, 6.733, 12.803], [7.575, 2.093, 5.493], [1.827, 9.244, 7.752], [7.546, 12.592, 13.103], [3.39, 1.063, 8.391], [11.223, 0.987, 4.911], [5.991, 9.321, 6.349], [10.827, 5.019, 5.466], [1.408, 9.565, 1.179], [12.023, 11.413, 1.91], [12.885, 3.101, 12.873], [9.432, 13.782, 2.042], [4.902, 0.958, 0.293], [5.37, 8.78, 13.079], [11.73, 13.484, 12.927], [6.503, 12.0, 9.332], [0.397, 5.701, 6.202], [7.757, 6.299, 11.32], [4.524, 5.084, 12.545], [8.553, 7.008, 8.076], [1.894, 3.288, 1.208], [9.496, 14.035, 10.537], [9.181, 3.532, 2.603], [12.051, 11.135, 5.606], [2.941, 2.067, 4.817], [10.765, 8.558, 10.642], [11.94, 5.289, 9.036], [7.041, 6.257, 0.989], [12.694, 7.966, 3.697], [5.423, 3.644, 2.79], [5.064, 8.38, 9.389], [2.331, 10.057, 11.452], [12.635, 4.363, 2.356], [8.246, 2.316, 13.446], [2.299, 5.788, 9.45], [11.868, 8.254, 7.19], [4.663, 11.59, 1.345], [5.327, 1.084, 11.189], [13.568, 0.883, 10.155], [5.952, 3.683, 8.505], [8.796, 9.3, 13.474], [13.959, 2.123, 7.181], [10.566, 6.345, 13.871], [4.016, 6.387, 6.371], [13.172, 10.258, 12.729], [8.466, 11.541, 4.698]], "Si": [[13.271, 12.377, 7.105], [10.718, 7.202, 8.829], [11.546, 13.676, 1.126], [2.955, 6.451, 11.545], [13.429, 0.939, 12.368], [4.292, 8.352, 5.195], [13.259, 0.5, 4.069], [1.38, 12.844, 6.184], [0.606, 7.368, 4.593], [3.264, 7.496, 8.241], [7.949, 3.429, 7.332], [8.275, 1.692, 1.612], [5.913, 1.454, 2.28], [1.0, 1.001, 5.519], [5.741, 10.224, 2.811], [9.474, 7.526, 12.214], [12.3, 6.037, 6.892], [1.05, 13.361, 1.012], [5.647, 1.452, 8.86], [6.286, 11.077, 4.934], [13.744, 2.954, 0.93], [8.794, 5.417, 6.468], [13.996, 11.248, 0.594], [6.774, 0.648, 12.998], [1.021, 9.004, 13.019], [6.192, 6.632, 12.972], [8.945, 7.566, 0.929], [13.427, 0.813, 1.816], [7.36, 3.813, 3.961], [3.972, 8.494, 11.355]]}}, "structure_relaxed_by_dft": {"cubic_cell_side_angstrom": 14.011, "positions_angstrom": {"Ge": [[11.927, 0.501, 7.011], [9.484, 0.248, 8.114], [13.544, 6.715, 1.685], [2.894, 12.713, 2.553], [5.2, 12.998, 5.878], [6.853, 13.834, 7.637], [3.267, 12.565, 7.413], [8.216, 11.466, 10.791], [1.571, 11.377, 4.238], [13.241, 12.061, 3.867], [4.776, 12.704, 11.236], [0.391, 12.623, 10.524], [4.326, 0.28, 3.888], [8.266, 10.583, 2.327], [2.111, 9.188, 5.33], [0.954, 3.955, 3.477], [2.791, 13.077, 9.715]], "Se": [[13.247, 11.153, 8.916], [7.379, 5.796, 4.997], [9.268, 8.37, 3.08], [9.066, 2.359, 9.258], [1.496, 0.361, 12.985], [1.83, 6.302, 2.938], [4.861, 8.097, 2.977], [1.083, 6.713, 12.812], [7.817, 2.023, 5.646], [1.964, 9.338, 7.746], [7.614, 12.756, 12.934], [3.232, 1.11, 8.317], [11.151, 0.962, 4.796], [6.037, 9.337, 6.337], [10.886, 4.897, 5.566], [1.462, 9.579, 1.191], [11.938, 11.38, 1.853], [12.852, 3.145, 12.787], [9.368, 13.749, 1.942], [4.844, 1.108, 0.259], [5.431, 8.811, 13.079], [11.584, 13.544, 12.771], [6.286, 12.051, 9.258], [0.494, 5.681, 6.251], [7.79, 6.339, 11.318], [4.568, 5.1, 12.584], [8.646, 7.033, 8.103], [1.838, 3.337, 1.171], [10.05, 12.589, 9.657], [9.183, 3.501, 2.651], [11.914, 11.115, 5.561], [2.882, 2.103, 4.751], [10.848, 8.518, 10.69], [11.959, 5.196, 9.083], [7.07, 6.263, 1.04], [12.713, 7.935, 3.731], [5.458, 3.622, 2.974], [5.156, 8.36, 9.395], [2.374, 10.044, 11.411], [12.542, 4.37, 2.34], [8.157, 2.465, 13.422], [2.339, 5.838, 9.437], [11.975, 8.194, 7.25], [4.69, 11.633, 1.357], [5.211, 1.218, 11.111], [13.495, 0.904, 10.051], [5.784, 3.751, 8.309], [8.876, 9.332, 13.516], [13.841, 2.15, 7.109], [10.582, 6.325, 13.911], [4.029, 6.414, 6.348], [13.167, 10.206, 12.711], [8.372, 11.704, 4.608]], "Si": [[13.152, 12.354, 7.057], [10.8, 7.16, 8.887], [11.47, 13.65, 1.025], [3.015, 6.456, 11.546], [13.344, 0.97, 12.268], [4.348, 8.378, 5.16], [13.189, 0.486, 3.985], [1.291, 12.846, 6.139], [0.671, 7.36, 4.631], [3.345, 7.535, 8.222], [7.941, 3.359, 7.555], [8.235, 1.721, 1.587], [5.871, 1.454, 2.274], [0.951, 1.021, 5.454], [5.774, 10.219, 2.781], [9.51, 7.535, 12.258], [12.365, 5.967, 6.951], [1.006, 13.353, 0.975], [5.504, 1.526, 8.765], [6.234, 11.087, 4.89], [13.658, 2.978, 0.897], [8.898, 5.305, 6.647], [13.971, 11.217, 0.593], [6.716, 0.779, 12.899], [1.088, 8.993, 12.996], [6.248, 6.657, 12.989], [8.981, 7.586, 1.024], [13.338, 0.817, 1.742], [7.427, 3.728, 4.106], [4.043, 8.491, 11.348]]}}, "run_times": ["melt and quench on a learned NEP in LAMMPS, and an anneal on PET-MAD-S 1.6, 6 runs (100 atoms): 1,496 to 1,536 s each on 4 vCPUs (AMD EPYC).", "r²SCAN+rVV10 relaxation in VASP, 6 runs (100 atoms): 563 to 1,975 s each on 16 vCPUs (AMD EPYC).", "r²SCAN response to a field in VASP, 4 runs (100 atoms): 977 to 2,555 s each on 16 vCPUs (AMD EPYC, Intel Xeon).", "r²SCAN+rVV10 force constants in VASP, 4 runs (100 atoms): 397 to 1,059 s each on 16 vCPUs (AMD EPYC).", "r²SCAN+rVV10 elastic constants in VASP, 6 runs (100 atoms): 877 to 1,376 s each on 16 vCPUs (AMD EPYC).", "HSE06 levels in VASP, 4 runs (100 atoms): 88 to 185 s each on 16 vCPUs (AMD EPYC, Intel Xeon).", "r²SCAN optical spectrum in VASP, 4 runs (100 atoms): 424 to 729 s each on 16 vCPUs (AMD EPYC)."]}